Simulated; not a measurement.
{"material": "V₃Ir on Ge(001)", "family": "metallic compounds on silicon and germanium", "design": {"semiconductor": "Ge", "face": "(001)", "contact": "V3Ir"}, "name": "V₃Ir on Ge(001)", "semiconductor": "Ge", "semiconductor_face": "(001)", "contact": "V3Ir", "contact_structure": "relaxed from COD 1523683", "contact_space_group": "Pm-3n", "spin": "none, so any magnetic order is left out", "terminating_element": null, "segregated_element": null, "method": "Periodic cells of alternating semiconductor and contact, each with two interfaces and its own orientation of the contact, which takes the strain. The learned potential PET-MAD chose each cell's endings and arrangement. Our DFT code then relaxed all but the semiconductor's middle in r²SCAN (PAW, 480 eV). A barrier joins r²SCAN's Fermi level to the bulk's HSE06 band edges through the electrostatic potential in that middle, with spin–orbit coupling in the valence edge. It and the interface energy are means of the cell's two interfaces. The interface energy is against the bulk semiconductor and the strained contact, whose strain energy is the learned potential's, at the chemical potentials given, and against the pure element for any added atoms. A relaxation has settled once its forces are under 0.12 eV/Å and the next step promises under 0.03 eV, or once they are under 0.35 eV/Å and two steps have gained under 0.03 eV.", "check_against_measurements": {"summary": "This method failed its comparison with measurements on such contacts. Against published barriers of 12 compound contacts on Si and Ge, half of them sputtered nitrides and most with one reading, it was 0.30 eV off (root mean square). The difference between two contacts was 0.36 eV off, which is worse than the 0.26 eV of predicting none, and had the right sign in only 7 of 18 pairs that differ by 0.2 eV or more. Three of the nitrides, including the worst miss, had an amorphous layer at the interface, which the calculation lacks, but it fails without them too. SiGe and interface energies are unchecked. So these values are this method's, and aren't known to be a real contact's.", "properties": {}}, "known_limit": "In the comparison with measurements, six of the seven contacts on Ge whose electron barriers were calculated under 0.35 eV measure 0.49 to 0.60 eV. So a low calculated electron barrier on Ge, or a high one for holes, is probably not a real contact's.", "notes": ["with one cell, the barrier is that of the arrangement found, and another search could give a different one", "every interface is clean and at 0 K; the search lets the outer 3 to 4 Å of each crystal mix, which for a reactive metal can take up most or all of the contact, as that may be only 11 Å thick", "the search is short and can miss the lowest arrangement, and the barriers have no image lowering or band bending", "the k-mesh is shifted to leave out the zone's centre, so states at a band's very edge aren't sampled; a negative barrier means that the Fermi level lies in the band, and its size is rough", "VASP supplied the band edges' small steps from the k-mesh to the true extrema, and the spin–orbit shift"], "caution": "Some of these results are doubtful; see the notes after them.", "electron_barrier_eV": 0.65, "hole_barrier_eV": 0.0, "hse06_band_gap_eV": 0.65, "interface_energy_J_per_m2": 1.15, "values_are": "means over the cells", "cells_without_a_result": 0, "barrier_standard_error_eV": 0.18, "barrier_standard_error_is": "from the difference between a cell's two interfaces", "chemical_potentials_against_the_elements_eV": {"Ge": 0.0, "V": -0.38, "Ir": -1.13}, "cells": [{"contact_face": "(110)", "contact_strains_percent": [3.4, -2.6], "area_angstrom2": 96.6, "formula": "Ge90Ir19V74", "electron_barrier_eV": 0.65, "hole_barrier_eV": 0.0, "interface_energy_J_per_m2": 1.15, "rough_electron_barriers_at_the_semiconductors_upper_and_lower_faces_from_the_field_in_its_middle_eV": [0.83, 0.47], "depth_of_the_deepest_atom_whose_bonding_differs_from_the_bulks_angstrom": 4.3, "k_mesh": [4, 2, 1], "largest_force_eV_per_angstrom": 0.056, "relaxation_settled": true, "thickest_mixed_layer_angstrom": 1.0, "contact_atoms": 93, "contact_atoms_over_3.6_angstrom_from_the_semiconductors": 54, "structure_from_the_learned_potential": {"lattice_angstrom": [[8.027, 0.0, 0.0], [0.0, 12.04, 0.0], [-2.605, -3.654, 33.734]], "species": ["Ir", "Ir", "Ir", "Ir", "Ir", "Ir", "V", "V", "V", "V", "V", "V", "V", "V", "V", "V", "V", "V", "V", "V", "V", "V", "V", "V", "Ge", "Ge", "Ge", "Ge", "Ge", "Ge", "Ir", "Ge", "Ge", "Ge", "Ge", "Ge", "Ge", "Ge", "Ge", "Ge", "Ge", "Ge", "Ge", "Ge", "Ge", "Ge", "Ge", "Ge", "Ge", "Ge", "Ge", "Ge", "Ge", "Ge", "Ge", "Ge", "Ge", "Ge", "Ge", "Ge", "Ge", "Ge", "Ge", "Ge", "Ge", "Ge", "Ge", "Ge", "Ge", "Ge", "Ge", "Ge", "Ge", "Ge", "Ge", "Ge", "Ge", "Ge", "Ge", "Ge", "Ge", "Ge", "Ge", "Ge", "Ge", "Ge", "Ge", "Ge", "Ge", "Ge", "Ge", "Ge", "Ge", "Ge", "Ge", "Ge", "Ge", "Ge", "Ge", "Ge", "Ge", "Ge", "Ge", "Ge", "Ge", "Ge", "Ge", "Ge", "V", "Ge", "V", "Ge", "Ge", "Ge", "Ge", "Ge", "Ge", "V", "V", "V", "V", "V", "V", "V", "V", "V", "V", "V", "V", "V", "V", "V", "V", "V", "V", "Ir", "Ir", "Ir", "Ir", "Ir", "Ir", "V", "V", "V", "V", "V", "V", "V", "V", "V", "V", "V", "V", "V", "V", "V", "V", "V", "V", "Ir", "Ir", "Ir", "Ir", "Ir", "Ir", "V", "V", "V", "V", "V", "V", "V", "V", "V", "V", "V", "V", "V", "V", "V", "V", "V", "V"], "cartesian_positions_angstrom": [[6.366, 4.03, -13.551], [2.372, 4.061, -13.542], [4.999, 12.053, -13.498], [3.713, 8.043, -13.472], [1.015, 12.04, -13.473], [7.686, 8.038, -13.439], [4.359, 2.551, -12.726], [7.01, 1.512, -12.732], [1.717, 6.56, -12.645], [4.368, 5.517, -12.634], [1.644, 9.532, -12.574], [7.046, 10.574, -12.577], [0.356, 4.008, -11.998], [4.343, 10.054, -11.844], [1.69, 2.013, -11.934], [7.049, 6.003, -11.81], [3.0, 0.039, -11.742], [5.711, 8.024, -11.655], [5.787, 3.591, -10.981], [5.637, 0.517, -10.959], [3.081, 7.551, -10.959], [2.874, 4.446, -10.915], [0.286, 8.594, -10.916], [0.47, 11.611, -10.822], [3.803, 2.109, -10.345], [7.651, 1.908, -10.351], [1.061, 6.205, -10.234], [4.937, 5.95, -10.193], [2.393, 10.01, -10.178], [6.324, 10.166, -10.17], [0.177, 4.107, -9.464], [6.052, 7.947, -8.85], [2.003, 0.48, -8.712], [5.846, 4.207, -8.558], [2.076, 8.048, -8.594], [2.225, 3.095, -8.57], [6.01, 0.085, -8.529], [8.022, 8.042, -7.227], [4.12, 8.055, -7.18], [0.022, 12.068, -7.158], [3.947, 11.997, -7.158], [3.969, 3.94, -6.999], [8.024, 4.072, -7.028], [4.038, 1.919, -5.645], [4.002, 6.039, -5.707], [4.005, 10.028, -5.695], [-0.013, 2.012, -5.679], [0.011, 6.09, -5.684], [0.002, 10.047, -5.734], [6.02, 10.033, -4.257], [6.02, 2.007, -4.257], [6.02, 6.02, -4.257], [2.007, 10.033, -4.257], [2.007, 2.007, -4.257], [2.007, 6.02, -4.257], [6.02, 12.04, -2.838], [6.02, 4.013, -2.838], [6.02, 8.027, -2.838], [2.007, 12.04, -2.838], [2.007, 4.013, -2.838], [2.007, 8.027, -2.838], [0.0, 8.027, -1.419], [0.0, 0.0, -1.419], [0.0, 4.013, -1.419], [4.013, 8.027, -1.419], [4.013, 0.0, -1.419], [4.013, 4.013, -1.419], [0.0, 10.033, 0.0], [0.0, 2.007, 0.0], [0.0, 6.02, 0.0], [4.013, 10.033, 0.0], [4.013, 2.007, 0.0], [4.013, 6.02, 0.0], [2.007, 6.02, 1.419], [2.007, 10.033, 1.419], [2.007, 2.007, 1.419], [6.02, 6.02, 1.419], [6.02, 10.033, 1.419], [6.02, 2.007, 1.419], [2.007, 8.027, 2.838], [2.007, 12.04, 2.838], [2.007, 4.013, 2.838], [6.02, 8.027, 2.838], [6.02, 12.04, 2.838], [6.02, 4.013, 2.838], [4.013, 4.013, 4.257], [4.013, 8.027, 4.257], [4.013, 0.0, 4.257], [8.027, 4.013, 4.257], [8.027, 8.027, 4.257], [8.027, 0.0, 4.257], [4.011, 5.985, 5.707], [4.147, 10.056, 5.648], [3.819, 2.01, 5.703], [7.967, 5.988, 5.691], [8.197, 10.036, 5.763], [7.948, 2.035, 5.678], [1.96, 5.181, 6.906], [5.865, 2.11, 7.013], [5.99, 6.162, 7.199], [2.282, 9.787, 7.205], [1.816, 2.482, 7.252], [6.139, 10.083, 7.09], [6.258, 0.148, 8.472], [1.854, 6.717, 8.781], [5.709, 4.085, 8.527], [5.712, 8.242, 8.715], [2.843, 11.576, 9.175], [3.169, 8.858, 9.363], [0.204, 3.702, 9.345], [0.677, 0.981, 9.37], [0.937, 10.274, 10.222], [2.56, 2.552, 10.249], [3.821, 6.371, 10.318], [5.126, 10.375, 10.32], [-0.304, 6.467, 10.356], [6.414, 2.28, 10.379], [4.526, 3.96, 10.862], [4.393, 0.81, 10.882], [7.137, -0.105, 10.905], [1.726, 4.919, 10.999], [1.756, 7.927, 11.018], [7.026, 8.799, 10.989], [1.774, 0.394, 11.678], [4.417, 8.377, 11.87], [3.064, 10.386, 11.792], [7.12, 4.408, 11.874], [0.458, 2.399, 11.82], [5.762, 6.373, 11.989], [3.111, 2.9, 12.688], [3.076, 5.887, 12.729], [0.409, 9.905, 12.69], [5.756, 10.906, 12.695], [5.754, 1.857, 12.712], [0.409, 6.897, 12.76], [-0.231, 0.382, 13.478], [3.747, 0.368, 13.479], [5.101, 4.369, 13.537], [1.086, 4.392, 13.54], [2.422, 8.402, 13.538], [6.428, 8.408, 13.562], [4.422, 9.904, 14.354], [7.102, 5.885, 14.41], [1.762, 1.874, 14.325], [4.419, 6.892, 14.401], [7.113, 2.887, 14.364], [1.757, 10.927, 14.321], [3.09, 4.385, 15.21], [5.768, 0.374, 15.175], [0.414, 8.406, 15.21], [1.751, 6.393, 15.234], [4.431, 2.371, 15.202], [7.105, 10.42, 15.195], [3.082, 8.904, 16.053], [5.762, 4.888, 16.064], [0.42, 0.885, 16.025], [5.77, 7.899, 16.075], [0.423, 3.887, 16.062], [3.099, -0.121, 16.03], [3.758, 6.39, 16.91], [6.44, 2.388, 16.877], [1.083, 10.414, 16.865], [-0.256, 6.392, 16.913], [2.427, 2.387, 16.879], [5.099, 10.405, 16.864], [1.754, 7.897, 17.725], [4.427, 3.886, 17.731], [7.115, -0.118, 17.691], [1.756, 4.895, 17.741], [4.427, 0.88, 17.696], [7.098, 8.897, 17.721], [0.422, 2.403, 18.556], [3.085, 10.402, 18.532], [5.759, 6.385, 18.595], [7.101, 4.396, 18.6], [1.757, 0.387, 18.542], [4.42, 8.387, 18.58], [0.399, 6.895, 19.442], [3.094, 2.892, 19.445], [5.767, 10.894, 19.35], [3.105, 5.886, 19.46], [5.775, 1.913, 19.388], [0.416, 9.909, 19.397]]}, "structure_relaxed_in_r2scan": {"lattice_angstrom": [[8.027, 0.0, 0.0], [0.0, 12.04, 0.0], [-2.72, -3.641, 33.76]], "species": ["Ir", "Ir", "Ir", "Ir", "Ir", "Ir", "V", "V", "V", "V", "V", "V", "V", "V", "V", "V", "V", "V", "V", "V", "V", "V", "V", "V", "Ge", "Ge", "Ge", "Ge", "Ge", "Ge", "Ir", "Ge", "Ge", "Ge", "Ge", "Ge", "Ge", "Ge", "Ge", "Ge", "Ge", "Ge", "Ge", "Ge", "Ge", "Ge", "Ge", "Ge", "Ge", "Ge", "Ge", "Ge", "Ge", "Ge", "Ge", "Ge", "Ge", "Ge", "Ge", "Ge", "Ge", "Ge", "Ge", "Ge", "Ge", "Ge", "Ge", "Ge", "Ge", "Ge", "Ge", "Ge", "Ge", "Ge", "Ge", "Ge", "Ge", "Ge", "Ge", "Ge", "Ge", "Ge", "Ge", "Ge", "Ge", "Ge", "Ge", "Ge", "Ge", "Ge", "Ge", "Ge", "Ge", "Ge", "Ge", "Ge", "Ge", "Ge", "Ge", "Ge", "Ge", "Ge", "Ge", "Ge", "Ge", "Ge", "Ge", "Ge", "V", "Ge", "V", "Ge", "Ge", "Ge", "Ge", "Ge", "Ge", "V", "V", "V", "V", "V", "V", "V", "V", "V", "V", "V", "V", "V", "V", "V", "V", "V", "V", "Ir", "Ir", "Ir", "Ir", "Ir", "Ir", "V", "V", "V", "V", "V", "V", "V", "V", "V", "V", "V", "V", "V", "V", "V", "V", "V", "V", "Ir", "Ir", "Ir", "Ir", "Ir", "Ir", "V", "V", "V", "V", "V", "V", "V", "V", "V", "V", "V", "V", "V", "V", "V", "V", "V", "V"], "cartesian_positions_angstrom": [[6.462, 4.028, -13.523], [2.482, 4.043, -13.544], [5.114, 12.048, -13.505], [3.787, 8.034, -13.452], [1.089, 12.025, -13.494], [7.787, 8.021, -13.425], [4.468, 2.529, -12.749], [7.107, 1.527, -12.714], [1.799, 6.536, -12.618], [4.443, 5.514, -12.62], [1.735, 9.53, -12.597], [7.133, 10.554, -12.589], [0.474, 3.966, -11.968], [4.452, 10.053, -11.891], [1.784, 1.99, -11.974], [7.136, 5.989, -11.803], [3.093, 0.043, -11.818], [5.812, 8.004, -11.628], [5.878, 3.563, -10.988], [5.729, 0.48, -10.966], [3.124, 7.587, -10.952], [2.924, 4.395, -10.926], [0.414, 8.577, -10.928], [0.619, 11.655, -10.861], [3.88, 2.086, -10.352], [7.736, 1.876, -10.321], [1.152, 6.168, -10.19], [4.97, 5.934, -10.186], [2.506, 10.071, -10.213], [6.462, 10.178, -10.172], [0.124, 4.126, -9.474], [6.028, 7.996, -8.881], [1.884, 0.471, -8.598], [5.819, 4.16, -8.551], [2.035, 8.133, -8.592], [2.196, 3.063, -8.614], [5.942, 0.074, -8.514], [7.974, 8.066, -7.236], [4.097, 8.04, -7.208], [-0.066, 12.072, -7.091], [3.885, 11.972, -7.15], [3.915, 3.934, -7.011], [7.999, 4.082, -7.028], [4.031, 1.91, -5.654], [4.0, 6.032, -5.716], [3.998, 10.006, -5.693], [-0.016, 2.03, -5.667], [0.017, 6.1, -5.689], [-0.012, 10.048, -5.709], [6.02, 10.033, -4.257], [6.02, 2.007, -4.257], [6.02, 6.02, -4.257], [2.007, 10.033, -4.257], [2.007, 2.007, -4.257], [2.007, 6.02, -4.257], [6.02, 12.04, -2.838], [6.02, 4.013, -2.838], [6.02, 8.027, -2.838], [2.007, 12.04, -2.838], [2.007, 4.013, -2.838], [2.007, 8.027, -2.838], [0.0, 8.027, -1.419], [0.0, 0.0, -1.419], [0.0, 4.013, -1.419], [4.013, 8.027, -1.419], [4.013, 0.0, -1.419], [4.013, 4.013, -1.419], [0.0, 10.033, 0.0], [0.0, 2.007, 0.0], [0.0, 6.02, 0.0], [4.013, 10.033, 0.0], [4.013, 2.007, 0.0], [4.013, 6.02, 0.0], [2.007, 6.02, 1.419], [2.007, 10.033, 1.419], [2.007, 2.007, 1.419], [6.02, 6.02, 1.419], [6.02, 10.033, 1.419], [6.02, 2.007, 1.419], [2.007, 8.027, 2.838], [2.007, 12.04, 2.838], [2.007, 4.013, 2.838], [6.02, 8.027, 2.838], [6.02, 12.04, 2.838], [6.02, 4.013, 2.838], [4.013, 4.013, 4.257], [4.013, 8.027, 4.257], [4.013, 0.0, 4.257], [8.027, 4.013, 4.257], [8.027, 8.027, 4.257], [8.027, 0.0, 4.257], [4.013, 5.986, 5.695], [4.179, 10.056, 5.641], [3.823, 2.012, 5.705], [7.998, 5.99, 5.684], [8.245, 10.034, 5.751], [7.939, 2.044, 5.666], [1.973, 5.187, 6.908], [5.867, 2.118, 7.019], [6.015, 6.142, 7.156], [2.327, 9.677, 7.2], [1.8, 2.494, 7.22], [6.193, 10.102, 7.067], [6.376, 0.166, 8.459], [1.965, 6.727, 8.786], [5.692, 4.093, 8.532], [5.742, 8.2, 8.572], [2.938, 11.492, 9.176], [3.286, 8.807, 9.391], [0.235, 3.712, 9.347], [0.856, 0.877, 9.486], [0.946, 10.24, 10.257], [2.568, 2.601, 10.29], [3.864, 6.395, 10.347], [5.076, 10.417, 10.357], [-0.373, 6.482, 10.4], [6.414, 2.286, 10.42], [4.548, 3.996, 10.916], [4.368, 0.829, 10.972], [7.109, -0.142, 10.938], [1.692, 4.966, 10.994], [1.705, 7.864, 11.058], [6.9, 8.781, 10.978], [1.756, 0.397, 11.739], [4.377, 8.405, 11.949], [3.039, 10.361, 11.894], [7.108, 4.409, 11.917], [0.452, 2.407, 11.86], [5.737, 6.399, 12.06], [3.081, 2.909, 12.744], [3.051, 5.903, 12.76], [0.377, 9.908, 12.72], [5.722, 10.895, 12.728], [5.739, 1.894, 12.749], [0.375, 6.898, 12.806], [-0.274, 0.378, 13.494], [3.745, 0.383, 13.532], [5.073, 4.383, 13.571], [1.076, 4.408, 13.564], [2.376, 8.394, 13.575], [6.41, 8.411, 13.605], [4.398, 9.913, 14.399], [7.087, 5.879, 14.436], [1.749, 1.869, 14.365], [4.392, 6.896, 14.432], [7.093, 2.884, 14.394], [1.726, 10.932, 14.351], [3.068, 4.389, 15.244], [5.75, 0.385, 15.202], [0.391, 8.413, 15.25], [1.727, 6.396, 15.266], [4.414, 2.385, 15.226], [7.088, 10.424, 15.216], [3.056, 8.9, 16.078], [5.735, 4.88, 16.099], [0.396, 0.882, 16.05], [5.744, 7.907, 16.101], [0.402, 3.891, 16.081], [3.076, -0.107, 16.053], [3.732, 6.39, 16.944], [6.423, 2.389, 16.911], [1.07, 10.419, 16.892], [-0.283, 6.386, 16.944], [2.406, 2.391, 16.91], [5.075, 10.415, 16.894], [1.733, 7.901, 17.757], [4.404, 3.893, 17.78], [7.098, -0.11, 17.717], [1.735, 4.879, 17.778], [4.406, 0.893, 17.73], [7.074, 8.898, 17.748], [0.404, 2.401, 18.606], [3.072, 10.417, 18.574], [5.732, 6.383, 18.634], [7.077, 4.387, 18.633], [1.747, 0.394, 18.574], [4.399, 8.396, 18.606], [0.381, 6.894, 19.454], [3.064, 2.899, 19.477], [5.746, 10.914, 19.376], [3.081, 5.877, 19.48], [5.75, 1.903, 19.43], [0.404, 9.907, 19.397]]}}], "notes_on_the_results": {"notes": ["the chemical potentials given are in the middle of the range that the two crystals allow; the search could add or remove atoms at those, as if from a reservoir, and the interface energy includes what that gained; had the two crystals been their only source, with pure elements left over, the same cells would give about 1.7 J/m², or less if those elements reacted in turn", "at hole barriers under 0.02 eV the Fermi level is inside r²SCAN's own valence band, whose holes may hold the barrier up"]}, "run_times": ["structure search with the learned potential PET-MAD, 2 runs (174 to 183 atoms): 819 to 940 s each on 16 vCPUs (AMD EPYC).", "r²SCAN relaxation in our DFT code (183 atoms): 434 s on 16 vCPUs (AMD EPYC).", "r²SCAN single point in our DFT code (183 atoms): 311 s on 60 vCPUs (AMD EPYC)."]}